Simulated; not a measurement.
{"formula": "NiPd4Ag2", "space_group": "Cmmm", "property": "optical response and colour of a metal", "method": {"name": "r²SCAN", "program": "dft", "known_error": "In our tests on 21 metals, its reflectance near 633 nm missed the measured one by 4 percentage points in the median, but by 19 to 28 in copper, TiN and AuAl₂, and in an earlier test by 38 in VN."}, "notes": ["The spectrum is that of independent particles, without local fields or spin–orbit coupling. The free electrons' damping isn't calculated, but taken as 0.1 eV. The transitions between bands are smeared by 0.1 eV, and their lifetimes, which would smooth peaks and dips, are left out.", "A reflectance is a flat surface's at normal incidence, and the colour is that of its mirror reflection in daylight. They and ε are means over polarisations. The film is free-standing and has that mean ε, and the sunlight is AM1.5G. The sphere is far smaller than the wavelength, and a value for a range is a mean over photon energy.", "r²SCAN puts the filled d bands of Ag too high, so any transitions from them begin too low, in a true metal by some tenths of an eV. These are the figures of the magnetic order that is given, and can change much with that order. The plasma energy and colour can be far off if the moments are false.", "The lowest plasmon is taken as the first energy at which ε₁ rises through zero with an ε₂ under 2, or under 5 if that zero is sharp. The strongest peak of energy loss can lie far higher.", "The remaining notes are on the crystal's structure and ground state.", "r²SCAN can give a metal moments that are too large, or that the real one lacks, and can choose the wrong order."], "caution": "The crystal's structure or ground state is in some doubt; see the notes after the results.", "values": {"unscreened_plasma_energy_of_free_electrons_eV": 6.15, "least_unscreened_plasma_energy_over_polarisations_eV": 5.43, "polarisation_of_plasmon_and_onset": "along c", "lowest_plasmon_eV": 7.62, "interband_onset_eV": null, "reflectance_percent": {"450 nm": 61, "550 nm": 64, "633 nm": 66, "650 nm": 67}, "permittivity_at_633_nm": {"ε1": -11, "ε2": 17}, "interband_ε2": {"0.5 eV": 78, "0.75 eV": 46, "1 eV": 35, "1.25 eV": 27, "1.5 eV": 22, "2 eV": 16, "3 eV": 8.9, "5 eV": 4.6}, "plasmonic_quality_−ε1/ε2_at_633_nm": 0.64, "colour_CIELAB": {"L*": 84, "a*": 0, "b*": 3, "C*": 3}, "sunlight_absorbed_by_an_opaque_piece_percent": 29, "daylight_through_a_10_nm_film_percent": 26, "width_of_hyperbolic_range_eV": 0.0, "absorption_of_a_small_sphere_in_water_um2_per_um3": {"400 to 700 nm": 19, "700 to 1350 nm": 3.9}, "mean_interband_ε2_from_800_to_2500_nm": 38}, "structure": {"cell": {"a": 2.78, "b": 27.692, "c": 2.768}, "sites": [["Ni", "2a", 0, 0, 0], ["Pd", "4i", 0, 0.1317, 0], ["Pd", "4j", 0, 0.44, 0.5], ["Ag", "4j", 0, 0.2943, 0.5]], "relaxed_in": "r²SCAN", "starting_structure": "a calculated one from the Alexandria database"}, "ground_state": {"method": "r²SCAN", "program": "dft", "energy_above_hull_meV_per_atom": 44, "magnetic_order": "ferromagnetic", "kind_of_order_is_decided_in_this_method": false}, "notes_on_the_results": {"notes": ["The free electrons' plasma energy is 6.15 eV (6.5 along a, 5.4 along b and 6.5 along c). The plasmon is given for light polarised along c, where the crystal conducts best. With the transitions between bands, the lowest plasmon lies at 7.62 eV, where that polarisation's ε₁ rises through zero and ε₂, with the free electrons' part, is 2.0. By axis, the lowest plasmons are: none under 8 eV (a zero at 7.83 eV is too damped) along a, none under 8 eV (a zero at 7.59 eV is too damped) along b and 7.62 eV along c.", "For light polarised along c, the ε₂ of the transitions between bands is already over 1 at 0.3 eV, the lowest energy that is looked at, so no onset is given. A clear window, in which it stays under 1 just above the plasmon, is looked for only where the plasmon lies under 5 eV.", "At 633 nm, depending on the polarisation, it reflects 68% along a, 63% along b and 68% along c, a contrast of 5 points.", "The absorption of a small sphere of it in water has no strong, clear peak between 0.5 and 5 eV, but rises to 102 μm² per μm³ by 5 eV. The sphere's plasmon needs ε₁ near −3.5 and a small ε₂.", "From 7.59 eV to 7.82 eV, ε₁ is negative for one polarisation and positive for another. But to count as hyperbolic it has to be larger in size than ε₂ in both, and no such range is 0.05 eV wide. Within that stretch it comes nearest at 7.70 eV, where ε is −0.13 + 2.2i along a, 0.12 + 2.0i along b and 0.07 + 2.0i along c.", "The remaining notes are on the crystal's structure and ground state.", "The magnetic order is undecided, since the lowest states are too close to rank with confidence."]}, "run_times": {"this_property": ["r²SCAN single point with independent-particle optics (7 atoms, 1,152 k-points, 576-point k-mesh for the optics, 127 bands, k·p interpolation between the k-points, spin-polarised): 94 s on 16 vCPUs (AMD EPYC)."]}}